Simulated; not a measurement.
{"material": "amorphous Si₃₅Al₃₁B₂₀P₁₄ oxide", "nominal_atomic_percent": {"Al": 11.01, "B": 7.1, "O": 64.48, "P": 4.97, "Si": 12.43}, "how_its_cells_were_made": "The learned potential PET-MAD-S 1.6 cooled 6 melts of about 101 atoms (starting temperature 3900 to 4400 K) at 110 to 120 K/ps, with its pressure corrected to DFT's, to 45% of their starting temperature, and then to 300 K in a few ps. VASP, in r²SCAN+rVV10 without spin, then relaxed each glass's atoms and volume at 0 K. Springs kept the hot anions from pairing. So fast a quench leaves more disorder than a real glass has, and the composition may really crystallise or unmix.", "cell": "Number 5 of 6. One cell's values scatter about the glass's.", "atoms_in_the_cell": {"Al": 11, "B": 8, "O": 67, "P": 5, "Si": 13}, "structure": {"method": "A learned potential's quench, last relaxed in r²SCAN+rVV10 by our DFT code.", "cubic_cell_side_angstrom": 11.526, "positions_angstrom": {"Al": [[5.23, 7.5, 9.82], [7.46, 0.36, 5.81], [9.65, 3.63, 9.36], [4.22, 11.13, 5.97], [10.41, 10.14, 9.8], [9.47, 11.5, 3.13], [5.84, 4.25, 9.71], [0.99, 7.15, 5.67], [6.46, 6.51, 1.37], [6.76, 7.43, 4.46], [4.04, 5.86, 5.3]], "B": [[1.07, 0.24, 9.63], [4.1, 5.85, 8.06], [3.1, 3.87, 8.76], [9.1, 10.84, 0.32], [4.39, 9.76, 2.45], [10.71, 1.29, 10.71], [0.69, 8.12, 10.77], [1.73, 6.36, 1.92]], "O": [[8.25, 4.6, 9.77], [0.46, 6.46, 1.38], [7.38, 4.39, 6.9], [4.77, 4.69, 4.33], [3.8, 5.32, 6.87], [2.41, 0.31, 9.34], [8.88, 10.99, 1.6], [0.84, 6.49, 7.27], [0.6, 4.17, 6.18], [6.53, 6.24, 3.13], [2.95, 0.2, 4.95], [9.67, 4.76, 5.7], [6.79, 8.15, 0.88], [4.29, 0.45, 7.46], [7.62, 10.19, 6.6], [7.01, 1.93, 6.44], [8.75, 2.66, 8.1], [8.45, 7.37, 10.43], [5.96, 3.63, 2.27], [0.96, 6.75, 10.56], [3.92, 9.04, 3.49], [1.87, 1.45, 7.02], [0.29, 10.83, 9.06], [1.72, 8.87, 11.41], [0.09, 6.2, 4.56], [4.13, 4.82, 9.1], [3.51, 3.38, 1.2], [3.73, 9.58, 1.21], [6.97, 9.04, 3.94], [3.93, 7.73, 11.06], [7.46, 4.19, 4.36], [8.57, 9.84, 11.06], [10.15, 9.55, 6.36], [7.79, 6.59, 5.53], [5.44, 10.62, 2.54], [2.14, 5.2, 2.47], [7.85, 0.02, 3.97], [5.1, 7.34, 5.13], [11.07, 8.68, 10.48], [9.23, 10.25, 8.52], [9.24, 0.37, 6.44], [1.88, 4.36, 8.52], [0.54, 1.18, 10.5], [11.02, 3.81, 3.71], [0.43, 11.21, 5.78], [1.36, 4.53, 0.1], [6.26, 6.01, 10.05], [1.0, 1.87, 4.5], [10.46, 10.27, 3.97], [5.8, 11.25, 5.11], [5.58, 3.45, 11.18], [6.32, 8.83, 9.94], [6.26, 3.03, 8.54], [2.65, 7.39, 1.71], [0.63, 8.81, 5.19], [4.94, 5.67, 1.06], [9.98, 2.35, 10.52], [3.49, 2.6, 8.77], [3.81, 9.45, 6.13], [10.09, 11.51, 11.05], [10.46, 5.25, 11.22], [10.86, 4.54, 8.52], [7.73, 5.56, 0.69], [10.46, 1.35, 2.94], [4.4, 7.1, 8.36], [1.08, 2.69, 2.01], [2.73, 7.15, 5.05]], "P": [[9.05, 10.5, 7.05], [7.39, 2.95, 7.52], [11.21, 9.98, 5.26], [0.29, 5.68, 11.52], [3.03, 8.36, 0.54]], "Si": [[0.09, 2.38, 3.28], [1.62, 0.84, 5.54], [3.84, 8.4, 4.98], [0.61, 4.92, 7.66], [7.5, 8.58, 11.0], [2.03, 3.86, 1.48], [8.12, 5.03, 5.59], [11.13, 4.74, 5.01], [6.15, 4.61, 3.52], [5.0, 4.04, 1.01], [7.89, 5.86, 10.66], [6.51, 10.55, 3.79], [3.04, 1.17, 8.14]]}}, "density": {"method": "The volume that VASP's r²SCAN+rVV10 gave after the learned potential's quench.", "known_error": "It was 4% from the measured density (root mean square) in 45 oxide glasses and dense films.", "g_per_cm3": 2.14}, "thermal_conductivity": {"method": "Calculated by the harmonic theory of Allen and Feldman, in r²SCAN+rVV10 without spin, by our plane-wave PAW DFT code. That relaxed the cell's atoms again at its volume, to 0.003 eV/Å, and found its force constants by perturbation theory, at 500 eV and Γ. They were interpolated to 4×4×4 wavevectors, with the long-ranged forces of the Born charges. A mode's diffusivity sums its couplings to the others by the heat flux, and we gave that sum's delta function a Gaussian's standard deviation of 1.6 meV, which is four spacings of the lower half of the modes. The modes have Bose–Einstein statistics, and the structure is frozen at every temperature. Anharmonicity, the long free paths of sound waves, any electrons' heat and a film's interfaces are left out.", "known_error": "It usually reads low, and it failed its check on films. For about 55 bulk oxide glasses at room temperature, it gave a median 0.8 of the measured value, and 0.65 to 1.1 for eight in ten. About a quarter of those were measured as diffusivities, which we multiplied by our own heat capacities. For 19 oxide and nitride films the median was 0.8 too, but that range was 0.5 to 1.6, and it predicted the changes between one laboratory's films no better than assuming none. In–Zn and In–Ga–Zn oxides read 0.45 to 0.75, and no oxide of Hf or Zr could be checked. Other temperatures are nearly unchecked, and the cold values can be much lower still, as Si₃N₄'s was at 100 K.", "at_300_k_w_per_m_k": 0.679, "along_x_y_and_z_at_300_k_w_per_m_k": [0.77, 0.644, 0.624], "by_temperature_w_per_m_k": {"100 K": 0.348, "150 K": 0.473, "200 K": 0.563, "250 K": 0.629, "300 K": 0.679, "400 K": 0.749, "500 K": 0.793, "600 K": 0.823}}, "dielectric_response": {"method": "Perturbation theory in r²SCAN+rVV10 by our DFT code, on a shifted 2×2×2 mesh, with the ions' part from the harmonic modes at Γ. One soft mode can dominate that part in a cell.", "known_error": "These weren't themselves checked against measurements. In 356 oxide cells both constants were a median 2% above those of a method in VASP, whose static constant erred by about 25% against measured oxides. That one was 1.6 to 1.8 times too high for five of nine films with much La or Zr, and only 0.4 to 0.6 of the four highest measured constants, those of Nb₂O₅, SrTa₂O₆, LaLuO₃ and a bismuth borate.", "electronic_dielectric_constant": 2.13, "static_dielectric_constant": 4.31, "mean_born_charges_e": {"Al": 2.68, "B": 2.16, "O": -1.54, "P": 3.39, "Si": 3.05}}, "run_times": ["r²SCAN+rVV10 relaxation, perturbation theory with a field and Allen–Feldman sums in our DFT code (104 atoms): 419 s on 16 vCPUs (AMD EPYC)."]}